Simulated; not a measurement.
{"formula": "CsCN3O6", "space_group": "P2_1/c", "property": "surface energy and band edges", "of": {"face": "(1 0 -1)", "termination": "O, with O at 0.49 Å beneath it as cut"}, "method": {"name": "r²SCAN on a slab", "program": "dft"}, "notes": ["The cut isn't flat, but goes round some atoms.", "The cut breaks 15.0 Cs–O (3.13 to 3.76 Å) and 2.5 N–O (1.24 Å) bonds per nm², for the two new faces together.", "The slab is bare and stoichiometric. A learned potential (PET-OMat) chose its cut and starting positions, from which r²SCAN relaxed it, with its middle held.", "The remaining notes are on the crystal's structure and ground state.", "The gap in r²SCAN is typically 20 to 30% too narrow, by our tests."], "caution": "Some of these results are doubtful; see the notes after them.", "values": {"surface_energy_J_per_m2": null, "ionisation_energy_eV": null, "electron_affinity_eV": null}, "structure": {"cell": {"a": 8.147, "b": 8.396, "c": 11.494, "beta": 124.97}, "sites": [["Cs", "4e", 0.1216, 0.1204, 0.3842], ["C", "4e", 0.4, 0.6006, 0.6213], ["N", "4e", 0.2766, 0.5173, 0.6522], ["N", "4e", 0.3178, 0.7207, 0.519], ["N", "4e", 0.4021, 0.0487, 0.8107], ["O", "4e", 0.1332, 0.7394, 0.4463], ["O", "4e", 0.1526, 0.5926, 0.6586], ["O", "4e", 0.301, 0.1275, 0.1714], ["O", "4e", 0.3101, 0.0731, 0.865], ["O", "4e", 0.3242, 0.5204, 0.1951], ["O", "4e", 0.4289, 0.6958, 1.0034]], "relaxed_in": "r²SCAN", "starting_structure": "a measured one from the Crystallography Open Database", "slab": {"atoms": 88, "thickness_A": 16.1, "surface_cell": {"a": 8.4, "b": 9.55, "gamma": 90.0}}}, "ground_state": {"method": "r²SCAN", "program": "dft", "energy_above_hull_meV_per_atom": 473, "magnetic_order": "none"}, "notes_on_the_results": {"notes": ["More than 3.5 Å below the face, neighbouring atoms move 0.6 Å against each other as the slab relaxes, so it may no longer be a piece of this crystal. So its figures are unreliable, and none is given as a value."], "on_the_method": {"known_error": "None applies, since it gives no value."}}, "run_times": {"this_property": ["The learned potential PET-OMat, first guess at the structure, which DFT may not use (44 atoms): 17 s on 4 vCPUs (AMD EPYC).", "The learned potential PET-OMat, screening and relaxations of candidate slabs, 4 runs: from 3.0 min (at most 128 atoms, 1 face) to 13 min (at most 200 atoms, 6 faces) on 16 vCPUs (Intel Xeon), summing to 31 min.", "r²SCAN relaxation in a fixed cell, 6 runs (4 k-points, cell with vacuum): from 30 s (88 atoms, 6 steps) to 81 s (132 atoms, 7 steps) on 16 vCPUs (AMD EPYC), summing to 6.0 min.", "r²SCAN single point, 10 runs: from 8 s (44 atoms, 3×3×3 k-mesh) to 51 s (132 atoms, 9 k-points, cell with vacuum) on 16 vCPUs (AMD EPYC), summing to 4.4 min.", "r²SCAN single point with band energies, 3 runs: from 14 s (44 atoms, 3×3×3 k-mesh, bands at 1 k-point) to 2.6 min (132 atoms, 9 k-points, bands at 20 k-points, cell with vacuum) on 16 vCPUs, summing to 4.8 min.", "r²SCAN single point with band energies (44 atoms, 12 k-points, bands at 1 k-point): 15 s on 4 vCPUs (AMD EPYC).", "HSE06 single point with band energies (44 atoms, 3×3×3 k-mesh, bands at 3 k-points): 35 s on 32 vCPUs (AMD EPYC).", "HSE06 single point (88 atoms, 4 k-points, cell with vacuum): 85 s on 16 vCPUs (AMD EPYC).", "Together these used 13 vCPU-hours.", "These runs were for 4 cuts of its faces together."]}}